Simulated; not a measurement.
{"formula": "C16H16O4S", "space_group": "P-1", "property": "effective masses", "method": {"name": "r²SCAN+rVV10 without spin–orbit coupling or phonons, as the bare bands' conductivity masses, averaged over each edge's carriers at 300 K", "program": "The DFT code and BoltzTraP2 26.3.1"}, "notes": ["A carrier's mass is the harmonic mean over directions.", "The distance to the next band is the least at one k-point, among the states within 0.1 eV of the edge.", "A density-of-states mass gives the effective density of states at 300 K, and can lie under the conductivity mass where a band isn't parabolic.", "Values are capped at 50 mₑ. A heavier mass is only rough, and the interpolation's noise can make it far too light.", "Coordinates of k are in the reciprocal axes of the conventional cell.", "The remaining notes are on the crystal's structure and ground state.", "In a crystal of molecules, the gap in r²SCAN+rVV10 was typically 35 to 45% narrower than by G₀W₀ in our tests."], "caution": "Some of these results are doubtful; see the notes after them.", "structure": {"cell": {"a": 6.632, "b": 9.877, "c": 10.934, "alpha": 100.08, "beta": 95.87, "gamma": 102.95}, "sites": [["C", "2i", 0.1263, 0.1454, 0.4069], ["C", "2i", 0.1625, 0.1623, 0.8955], ["C", "2i", 0.1755, 0.1812, 0.0253], ["C", "2i", 0.1792, 0.2628, 0.8204], ["C", "2i", 0.1884, 0.305, 0.4457], ["C", "2i", 0.2034, 0.3076, 0.111], ["C", "2i", 0.2203, 0.4106, 0.854], ["C", "2i", 0.2345, 0.4457, 0.092], ["C", "2i", 0.2376, 0.4771, 0.6339], ["C", "2i", 0.2491, 0.4967, 0.9811], ["C", "2i", 0.2448, 0.5058, 0.7697], ["C", "2i", 0.2907, 0.642, 0.9704], ["C", "2i", 0.2887, 0.6463, 0.841], ["C", "2i", 0.3299, 0.7673, 0.07], ["C", "2i", 0.3421, 0.799, 0.4051], ["C", "2i", 0.379, 0.8589, 0.2895], ["H", "2i", 0.0297, 0.8976, 0.5719], ["H", "2i", 0.0737, 0.3536, 0.4035], ["H", "2i", 0.1244, 0.1144, 0.3058], ["H", "2i", 0.1381, 0.0532, 0.8456], ["H", "2i", 0.1642, 0.0859, 0.0635], ["H", "2i", 0.1624, 0.2207, 0.7207], ["H", "2i", 0.1797, 0.7405, 0.3981], ["H", "2i", 0.2048, 0.2983, 0.2083], ["H", "2i", 0.2378, 0.0986, 0.4545], ["H", "2i", 0.2762, 0.927, 0.27], ["H", "2i", 0.2532, 0.5255, 0.1764], ["H", "2i", 0.3428, 0.3501, 0.4229], ["H", "2i", 0.3773, 0.884, 0.4886], ["H", "2i", 0.3761, 0.8851, 0.8901], ["H", "2i", 0.4408, 0.7268, 0.4189], ["H", "2i", 0.4594, 0.08, 0.7051], ["O", "2i", 0.1975, 0.3381, 0.5807], ["O", "2i", 0.2656, 0.5691, 0.5717], ["O", "2i", 0.338, 0.7391, 0.186], ["O", "2i", 0.3555, 0.89, 0.055], ["S", "2i", 0.3403, 0.7955, 0.7761]], "relaxed_in": "r²SCAN+rVV10", "starting_structure": "a measured one from the Crystallography Open Database"}, "values": {"electron_mass_mₑ": 29, "electron_masses_by_direction_mₑ": {"along [110]": 16, "at 21° from [1−10]": 26, "normal to the ab plane": "over 50"}, "electron_density_of_states_mass_mₑ": 13, "effective_density_of_conduction_states_at_300_K_per_cm3": 1.2e+21, "conduction_bottom_at": "near k = (−0.3, 0.23, 0.2)", "distance_to_the_next_conduction_band_eV": 0.03, "hole_mass_mₑ": 5.8, "hole_masses_by_direction_mₑ": {"at 6° from a": 3.1, "at 14° from the normal to the ac plane": 5.2, "normal to the ab plane": "over 50"}, "hole_density_of_states_mass_mₑ": 5.3, "effective_density_of_valence_states_at_300_K_per_cm3": 3.1e+20, "valence_top_at": "zone-boundary point k = (0, 0.5, 0)", "distance_to_the_next_valence_band_eV": 0.16}, "ground_state": {"method": "r²SCAN+rVV10", "program": "dft", "energy_above_hull_meV_per_atom": 193, "magnetic_order": "none"}, "notes_on_the_results": {"notes": ["Electrons, whose edge lies at a point near k = (−0.3, 0.23, 0.2): 15.6 mₑ along [110], 26.4 at 21° from [1−10] and 620 normal to the ab plane, with a harmonic mean of 28.9. Their density-of-states mass, with all bands and valleys, is 13.5 mₑ. At the edge's own wavevector, the next band lies 0.11 eV higher. Among the states within 0.1 eV of the edge, that vertical distance falls to about 0.03 eV.", "Holes, whose edge lies at the zone-boundary point k = (0, 0.5, 0): 3.11 mₑ at 6° from a, 5.23 at 14° from the normal to the ac plane and 290 normal to the ab plane, with a harmonic mean of 5.81. Their density-of-states mass, with all bands and valleys, is 5.34 mₑ. At the edge's own wavevector, the next band lies 0.27 eV lower. Among the states within 0.1 eV of the edge, that vertical distance falls to about 0.16 eV.", "HSE06 puts the valence top at zone-boundary point k = (0, 0.5, −0.5), so the holes' masses may differ from these."], "on_the_method": {"known_error": "We have no test on crystals of molecules or on bands as narrow as its electrons' and holes', whose masses depend strongly on the functional, and whose real carriers often hop as small polarons."}}, "run_times": {"this_property": ["r²SCAN+rVV10 single point with band energies, 5 runs (74 atoms, 16 k-points): from 17 s (bands at 43 k-points) to 2.0 min (bands at 320 k-points) on 16 vCPUs, summing to 4.2 min.", "BoltzTraP2, band interpolation and Boltzmann transport (74 atoms, 8 bands, 254 irreducible k-points): 4 s on 4 vCPUs (AMD EPYC).", "Together these used 67 vCPU-minutes."]}}